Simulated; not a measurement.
{"what": "The least recoil energy that knocks Br off a surface, as in sputtering and in the ion step of plasma atomic layer etching", "surface": "bare Al(111), then modified (added Br: 1 in the cell, or 1.2 per nm²)", "kick": "It's given to the Br atom, along the outward normal.", "series": "Other records change the material, its ending, the modifier, its coverage, the kicked atoms or the angle.", "method": "Born–Oppenheimer molecular dynamics in plane-wave PAW DFT, with r²SCAN in VASP, a cutoff of 400 eV and no dipole correction. It has a shifted 2×2 mesh, Gaussian smearing of 0.2 eV, whose free energy it follows, and the PAW files Al and Br.", "search": "The kicked atoms are given one common velocity, and the rest start still, at 0 K. Velocity Verlet moves them on VASP's forces, with no thermostat and a time step that keeps each move under about 0.1 Å. As bonds stretch, the electrons are solved again from spin-polarised starts, and a lower state is taken. A trial near the threshold then goes back to about where that state became the lower. The energy that it still gains is added to the outward motion of the kicked atoms and their ligands. A trial ends once the leading atom has turned back, or has come clear, with whatever it carries, by 2.5 Å more than the covalent radii's sum and at least 4 Å, or by 0.8 Å less once it's over the whole slab and pulled by under 0.2 eV/Å. One that does neither in 1.6 ps or 700 steps, or that nears the slab's next image, counts as not leaving. One that is clear counts as leaving if it has energy to spare. That is its kinetic energy along the normal, less the binding that remains and the numerical drift of the total energy, of which a hot molecule, or one with atoms that weren't kicked, is charged only its rise's share. The binding comes from the slab and the fragment calculated apart, each neutral and as it stands. Kicks are tried until one that takes it off and one that doesn't lie within 6%. That assumes that a stronger kick never does less, which can fail where the atom runs into others or can take them with it. Where that seemed likely, a weaker kick was tried too.", "limits": "This is one site and one direction, and counts only the first flight. What leaves is taken to be neutral, and the electrons stay in their lowest state that was found. Their total spin is free to change, which a real flight may be too quick for, and would then cost more. There are no vibrations, which would spread the threshold, and no spin–orbit coupling, which would lower it for a heavy open-shell atom. It isn't the ion energy at which sputtering begins, since an ion passes on only part of its energy, and that has to be turned outwards.", "check_against_measurements": "Three thresholds in r²SCAN were checked against electron-beam damage. A threshold's largest part is the energy to free an atom, which was checked by 24 elements' cohesive energies, without zero-point or spin–orbit terms. In r²SCAN those are a mean of 0.36 eV (6%) off, and the differences between elements 0.51 eV (25%), of which 94% have the right sign. The three thresholds meet the marks that were set beforehand, but those differences miss theirs, of 20%, so a comparison between elemental solids is rough. Its bonds to other elements weren't checked.", "slab": "Al₆₀Br, over 83 Å². The slab was cut from the bulk crystal, with 5 atomic layers. The lowest 2 are held at the bulk's places. The modified layer is the lowest, in r²SCAN+rVV10 in our DFT code, of those that learned potentials proposed after 6,513 trial structures. A plasma leaves a layer that is less ordered, and often thicker. Its lattice is r²SCAN+rVV10's, from our DFT code. Its free atoms were relaxed in r²SCAN in VASP, to a largest force of 0.04 eV/Å.", "threshold_in_r²SCAN": {"eV": 3.55, "between_eV": [3.469, 3.66], "found": "where the spare energy vanishes, by interpolation", "the_Br_leaves_just_above_it_as": "BrAl"}, "the_kicked_atoms": {"about": "In r²SCAN, before the kick. Bonds are judged by distance, up to 1.25 times the covalent radii's sum, but none is counted between a compound's cations, and only one for an H on a non-metal. Bader's charges scatter by about 0.1 e between like atoms.", "kicked_mass_Da": 79.9, "depth_of_the_Br_under_the_highest_atom_Å": 0.0, "bonds_to_the_rest_Å": {"Br–Al": [2.37]}, "Bader_charges_e": {"the_kicked_Br": -0.78, "mean_of_the_atoms_that_hold_it": {"Al": 0.74}}}, "frozen_removal_energy": {"about": "The energy to take the kicked atoms far away with every atom frozen, theirs and the slab's, as single points on the r²SCAN structure. The slab and the free atoms are each neutral, and each the lowest that a few starting spins led to. The other methods start from r²SCAN's electronic states, and only rVV10 has long-range dispersion. Nothing relaxes, so it's more than a desorption energy.", "eV": {"r²SCAN": 3.07, "r²SCAN+rVV10": 3.18, "PBEsol": 3.21, "RPBE": 2.73}, "the_methods": "agree that it costs energy", "spread_eV": 0.47, "spread_%_of_r²SCAN's": 15.4, "moments_in_r²SCAN_μB": {"free Br": 1, "the slab that is left": 0.02}}, "trials_in_r²SCAN": [{"kick_eV": 2.8, "outcome": "the Br turned back", "after_fs": 231, "steps_calculated": 64, "highest_rise_Å": 2.54, "drift_of_the_total_energy_%_of_the_kick": -0.8}, {"kick_eV": 3.469, "outcome": "BrAl comes clear, but would fall back", "after_fs": 254, "steps_calculated": 72, "highest_rise_Å": 3.13, "kinetic_energy_along_the_normal_eV": 0.08, "binding_that_remains_eV": 0.18, "spare_eV": -0.08, "drift_of_the_total_energy_%_of_the_kick": -1.3}, {"kick_eV": 3.66, "outcome": "BrAl leaves", "after_fs": 240, "steps_calculated": 69, "highest_rise_Å": 3.39, "kinetic_energy_along_the_normal_eV": 0.28, "binding_that_remains_eV": 0.17, "spare_eV": 0.11, "drift_of_the_total_energy_%_of_the_kick": 0.0}, {"kick_eV": 4.298, "outcome": "BrAl leaves", "after_fs": 171, "steps_calculated": 53, "highest_rise_Å": 3.01, "kinetic_energy_along_the_normal_eV": 0.77, "binding_that_remains_eV": 0.18, "spare_eV": 0.6, "drift_of_the_total_energy_%_of_the_kick": -0.5}, {"kick_eV": 4.597, "outcome": "BrAl leaves", "after_fs": 170, "steps_calculated": 51, "highest_rise_Å": 3.24, "kinetic_energy_along_the_normal_eV": 0.77, "binding_that_remains_eV": 0.23, "spare_eV": 0.55, "drift_of_the_total_energy_%_of_the_kick": -0.6}], "the_slowest_flight_that_left": {"about": "In r²SCAN, after the kick of 3.66 eV. The rise, the kinetic energy and the pull are along the normal, for the centre of mass of the kicked atoms with any ligands that hung on them, less any that have broken away. Their moment is that within the PAW spheres, which hold only part of it.", "columns": ["fs", "rise_Å", "kinetic_energy_eV", "the_cell's_potential_energy_eV", "pull_back_eV_per_Å", "moment_μB"], "rows": [[17.5, 0.5, 3.11, 0.5, 1.62, 0.0], [38.52, 1.04, 2.25, 1.16, 1.6, 0.0], [61.86, 1.53, 1.45, 1.62, 1.68, 0.0], [94.65, 2.03, 0.54, 1.9, 2.02, 0.0], [147.63, 2.5, 1.05, 2.47, -2.68, 0.0], [178.79, 3.0, 0.73, 2.8, 1.88, 0.0]], "hardest_pull_eV_per_Å": 2.03, "at_a_rise_of_Å": 2.09, "as_BrAl_comes_clear": {"angle_from_the_normal_deg": 1, "kinetic_energy_of_its_sideways_motion_eV": 0.0, "kinetic_energy_of_its_rotation_and_vibration_eV": 0.81, "kinetic_energy_of_the_slab_eV": 0.08, "largest_move_of_an_atom_of_the_slab_Å": 0.23}}, "least_energy_of_a_particle_that_could_give_the_kick": {"about": "By the kinematics of one elastic head-on collision, from the r²SCAN threshold. They hold only for one direct hit from behind the atom, as by an electron that has crossed a thin foil, and aren't thresholds for a plasma's ions.", "an_ion_eV": {"He": 19.5, "Ne": 5.51, "Ar": 3.99, "Kr": 3.55, "Xe": 3.77}, "an_electron_keV": 116.0}, "tests_of_the_method": {"The frozen removal energy in r²SCAN on a shifted 4×4 mesh": {"eV": 3.06, "difference_eV": -0.01, "difference_%": -0.3}}, "structure": {"about": "In Å, with atoms counted from 0.", "cell": [[9.77, 0.0, 0.0], [-4.885, 8.461, 0.0], [0.0, 0.0, 25.9]], "symbols": ["Al", "Al", "Al", "Al", "Al", "Al", "Al", "Al", "Al", "Al", "Al", "Al", "Al", "Al", "Al", "Al", "Al", "Al", "Al", "Al", "Al", "Al", "Al", "Al", "Al", "Al", "Al", "Al", "Al", "Al", "Al", "Al", "Al", "Al", "Al", "Al", "Al", "Al", "Al", "Al", "Al", "Al", "Al", "Al", "Al", "Al", "Al", "Al", "Al", "Al", "Al", "Al", "Al", "Al", "Al", "Al", "Al", "Al", "Al", "Al", "Br"], "positions": [[-1.628, 2.82, 2.0], [-1.628, 5.64, 2.0], [-4.071, 7.051, 2.0], [0.814, 1.41, 2.0], [0.814, 4.23, 2.0], [3.256, 0.0, 2.0], [3.256, 2.82, 2.0], [3.256, 5.64, 2.0], [0.814, 7.051, 2.0], [5.699, 1.41, 2.0], [5.699, 4.23, 2.0], [8.141, 0.0, 2.0], [-0.814, 1.41, 4.303], [-0.814, 4.23, 4.303], [-3.256, 5.64, 4.303], [1.628, 0.0, 4.303], [1.628, 2.82, 4.303], [-0.814, 7.051, 4.303], [4.071, 1.41, 4.303], [4.071, 4.23, 4.303], [1.628, 5.64, 4.303], [6.513, 0.0, 4.303], [6.513, 2.82, 4.303], [4.071, 7.051, 4.303], [-0.005, -0.008, 6.672], [0.0, 2.815, 6.671], [-2.447, 4.224, 6.664], [-2.453, 7.048, 6.676], [2.438, 1.407, 6.671], [-0.006, 5.631, 6.664], [4.881, -0.007, 6.664], [4.88, 2.811, 6.664], [2.439, 4.225, 6.679], [2.439, 7.042, 6.664], [7.33, 1.4, 6.676], [4.878, 5.633, 6.664], [-4.101, 7.044, 9.058], [0.811, 1.405, 9.025], [-1.632, 2.807, 9.019], [-1.643, 5.628, 9.011], [3.246, -0.01, 9.019], [0.812, 4.226, 9.026], [0.8, 7.034, 9.008], [5.695, 1.392, 9.01], [3.253, 2.816, 9.026], [3.261, 5.649, 9.052], [8.151, -0.03, 9.058], [5.691, 4.212, 9.009], [-3.251, 5.624, 11.345], [1.637, 0.011, 11.372], [-0.811, 1.425, 11.372], [-0.817, 4.231, 11.378], [-0.822, 7.047, 11.364], [1.627, 2.82, 11.384], [1.614, 5.637, 11.367], [6.493, -0.002, 11.343], [4.071, 1.409, 11.376], [4.073, 4.218, 11.368], [4.072, 7.053, 11.714], [6.512, 2.814, 11.363], [4.069, 7.08, 14.083]], "held_atoms": [0, 1, 2, 3, 4, 5, 6, 7, 8, 9, 10, 11, 12, 13, 14, 15, 16, 17, 18, 19, 20, 21, 22, 23], "kicked_atoms": [60], "direction_of_the_kick": [0, 0, 1], "moves_of_over_0.2_Å_by_the_end_of_the_trial_at_3.66_eV": {"Al 36": [0.0, -0.02, 0.21], "Al 45": [0.0, 0.0, 0.23], "Al 46": [-0.01, -0.01, 0.21], "Al 52": [0.03, 0.0, 0.21], "Al 58": [0.03, 0.08, 3.38], "Al 59": [-0.02, 0.03, 0.21], "Br 60": [0.0, -0.02, 3.39]}}, "run_times": ["r²SCAN relaxation in VASP (61 atoms): 440 s on 32 vCPUs (AMD EPYC).", "single point in VASP (r²SCAN), 8 runs (59 to 61 atoms): 141 to 526 s each on 32 vCPUs (AMD EPYC, Intel Xeon).", "single points of a free atom or molecule in VASP, in several spin states (r²SCAN), 5 runs (1 to 2 atoms): 32 to 57 s each on 16 vCPUs (AMD EPYC, Intel Xeon).", "a leg of a r²SCAN trajectory in VASP, 6 runs (61 atoms): 634 to 4,931 s each on 32 vCPUs (AMD EPYC, Intel Xeon).", "single points in VASP (r²SCAN, r²SCAN+rVV10, PBEsol, RPBE), 2 runs (60 to 61 atoms): 200 to 251 s each on 32 vCPUs (AMD EPYC).", "single points of a free atom or molecule in VASP, in several spin states (r²SCAN, r²SCAN+rVV10, PBEsol, RPBE) (1 atoms): 83 s on 16 vCPUs (AMD EPYC).", "r²SCAN single point in VASP, with Bader's charges by critic2 (61 atoms): 170 s on 32 vCPUs (Intel Xeon)."]}